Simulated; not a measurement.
{"property": "binding of a point defect to a dislocation", "host": "Si", "host_structure": "diamond-cubic", "dislocation": "Lomer edge dislocation", "burgers_vector": "1/2⟨110⟩, 3.85 Å long", "line": "⟨110⟩", "glide_plane": "{001}", "form": "5/7 ring (rings as seen along the line)", "defect": "Ni in place of Si", "series": ["Substitutes for Si, and its vacancy, at the Lomer edge dislocation in Si, by defect", "Ni in place of Si at the dislocations of Si, by dislocation", "Substitutional Ni at the Lomer edge dislocation in diamond-cubic elements, by host"], "definition": "The defect's energy in the perfect crystal less that at its best place found at the core, each over the same cell without it, so that a positive value means attraction. The defect is defined by the atoms added and removed, and may take any shape. The main value has the Fermi level at the middle of each method's own gap, and on each side the charge that HSE06 makes stable there, among those found. The cores' own bands keep their filling.", "cell": "A periodic cell of 560 atoms, 15.4 Å long along the line, has two straight dislocations of opposite sign. Each lies 19 Å from the nearest other, and the cell was strained to cancel its mean stress, except along the line. One dislocation takes the defect.", "method": "Plane-wave PAW DFT in our DFT code, at 0 K, with no vibrations or spin–orbit coupling. Every run has a cutoff of 330 eV (the middle of its fade, and below the program's default for many elements) and Gaussian smearing of 0.01 eV. r²SCAN relaxed the structures, at its own lattice. The values in HSE06 and a dielectric-dependent r²SCAN hybrid (8.5% exact exchange, which is 1/ε∞ in r²SCAN) are single points on those. Each supercell's energy follows our DFT code's search for lower electronic states, magnetic ones included. The reference is a perfect supercell of 576 atoms with the same length along the line. Forces are under 0.02 eV/Å, at the k-point (¼, ¼, ¼). Charged cells have Kumagai and Oba's correction, with r²SCAN's static permittivity (a mean of 11.7), and the two cells are aligned by the potential at the atoms farthest from the cores. A charge counts only where our own test finds its carriers bound to the defect, and not spread through the cell or along a core. A carrier that only a hybrid's own relaxation would trap is missed.", "search": "At the core the learned potential PET-OMat made 65 relaxations, from unlike sites and from random leaps. At each charge of the main search another learned potential relaxed 45 starts. DFT relaxed 18 structures: the lowest of those and some sites picked for their strain or bonding, and at other charges its own lowest and some with a bond opened. The perfect crystal was searched likewise, with 11 in DFT.", "known_errors": "This kind of calculation missed its small check against measurements. In Si, r²SCAN binds neutral O 44% and neutral B 90% more strongly than measured, and neutral Au 53% more weakly, though measurements average over sites. A weaker check of sites, mostly against images of nitride alloys, passed with 9 of 10: in eight cases in GaN, AlN and diamond (four from one experiment) r²SCAN puts the solute on the observed side of the core, as its size alone would, and in GaN it picks the dislocation that gathers more Al, but not the one that gathers more Mg. Binding energies in other hosts, and the charge levels, are unchecked. In 15 repeats, a cell with 1.8 times the atoms changed r²SCAN's binding by 0.025 eV (3%) on average, and by up to 0.08 eV (20%) for a charged dopant in GaAs. In 5, a longer line changed it by 0.016 eV (1%) on average. In 29 random cases, two searches from different seeds, one twice as wide and neither with exchanges of atoms, gave main values within 0.05 eV in 25. For a vacancy and an interstitial in SiC they differed by 0.6 and 0.7 eV (19 and 66%). In 6 cases the energy at some charge differed by over 0.1 eV, so the other charges and the levels are less sure. On 67 bindings in 14 semiconductors, r²SCAN in VASP differed by 0.024 eV (2%) on average, and at most by 0.18 eV (43%), for Cu in InP. That leaves out five in which VASP ended in another spin state, and those in which it gave no value. In 58 tests of r²SCAN, PBEsol and RPBE on small cells, these settings gave forces within 0.5% of those at 600 eV with the default cores.", "doubts": ["Some of these results are doubtful; see the notes after them."], "charge": {"at_the_core": 0, "in_the_perfect_crystal": -1}, "binding_energy_eV": {"r²SCAN": 1.13, "HSE06": 1.17, "dielectric-dependent r²SCAN hybrid": 1.08}, "by_charge": {"+2": {"r²SCAN at the core": "leaves holes in a band", "r²SCAN in the perfect crystal": "4 Si at 2.27 Å, 0.0 μB, and metastable, as freeing carriers to a band gains 0.09 eV"}, "+1": {"r²SCAN at the core": "not calculated", "r²SCAN in the perfect crystal": "4 Si at 2.26–2.27 Å, 1.0 μB"}, "0": {"r²SCAN in the perfect crystal": "4 Si at 2.23–2.26 Å, 0.0 μB", "binding_eV": {"r²SCAN": 1.1, "HSE06": 1.17}}, "−1": {"r²SCAN at the core": "4 Si at 2.17–2.34 Å, 1.0 μB", "r²SCAN in the perfect crystal": "4 Si at 2.25 Å, 3.0 μB"}, "−2": {"r²SCAN at the core": "4 Si at 2.31–2.42 Å, 2.0 μB, but not stable while the clean core is neutral, so the core itself may hold these carriers", "r²SCAN in the perfect crystal": "4 Si at 2.22–2.23 Å, 2.0 μB, and metastable, as freeing carriers to a band gains 0.14 eV"}}, "charge_levels": {"about": "Transitions between the charges that count, in eV above the perfect crystal's valence edge, so with no shallow, hydrogen-like ones. HSE06 has only the charges that r²SCAN makes stable in or near its gap, at the core or in the crystal. The core's are given only within the window in which the clean core stays neutral, as judged by the clean array's bands and by opening a bond to trap two carriers.", "r²SCAN": {"crystal's_gap": 0.77, "in_the_perfect_crystal": {"+1/0": 0.09, "0/−1": 0.42}, "window": [0.21, 0.54], "binding_eV_with_the_Fermi_level_at_the_window's_ends": [1.1]}, "HSE06": {"in_the_perfect_crystal": {"+1/0": 0.12, "0/−1": 0.57, "−1/−2": 1.09}, "window": [0.23, 0.93], "binding_eV_with_the_Fermi_level_at_the_window's_ends": [1.17]}}, "by_place": {"about": "r²SCAN's binding at each unlike place that it relaxed, with the charge 0 there and in the perfect crystal. It leaves out 1 where the defect didn't hold that charge or the other dislocation changed, which may be lower. ", "columns": ["x from the core's middle (Å)", "y", "the clean site's volume (% over the crystal's)", "nearest atoms", "binding (eV)"], "rows": [[-8.5, 0.7, 1.3, "4 Si at 2.18–2.36 Å", 1.1], [-5.4, 2.0, -0.7, "4 Si at 2.19–2.30 Å", 1.06], [0.0, 4.3, -10.9, "4 Si at 2.16–2.19 Å", 1.03], [-2.0, 2.2, -7.1, "4 Si at 2.19–2.26 Å, with 2 μB, for 0 in the crystal", 0.7], [-9.5, -7.5, -0.1, "4 Si at 2.23–2.25 Å", 0.36, "between the dislocations"]]}, "structures_in_r²SCAN": {"about": "Of the main states. Atoms are given in Å from the guest, with z along the line, and at the core y normal to {001}. A Löwdin charge depends on its basis, and suits only a comparison of the two places.", "clean_core": {"period_ang": 3.85, "in_7.70_ang_of_line": {"rings_of_3_4_5_or_7_atoms": {"5": 4, "7": 4}, "atoms_without_their_four_usual_neighbours": {}}, "shortest_and_longest_bonds_ang": {"Si–Si": [2.27, 2.56]}, "least_and_greatest_bond_angle_deg": [96, 129]}, "at_the_core": {"side": "the extra half-plane's (compressed)", "clean_site's_Voronoi_volume_percent_over_the_crystal's": 1.3, "electron's_potential_energy_at_the_clean_site_over_the_far_atoms'_eV": -0.1, "nearest_atoms": "4 Si at 2.18–2.36 Å", "ang_off_its_site": 0.16, "host_atoms_that_moved_over_0.3_bonds": 0, "Lowdin_charge_e": 0.53, "moment_added_to_the_cell_muB": 0.0, "atoms": ["Ni 0.00 0.00 0.00", "Si -1.85 -1.15 0.00", "Si -0.63 1.30 1.74", "Si -0.62 1.31 -1.75", "Si 1.89 -1.41 -0.01", "Si 1.26 2.66 1.85", "Si 1.27 2.67 -1.86", "Si -1.55 -2.66 -1.89", "Si -1.55 -2.66 1.88", "Si 3.72 -0.01 0.00", "Si -0.15 0.02 3.76", "Si -0.15 0.02 -3.76", "Si -4.03 0.02 0.00", "Si 3.29 1.36 1.89", "Si 3.29 1.37 -1.90", "Si 2.32 -2.74 1.90", "Si 2.32 -2.74 -1.91", "Si -2.55 2.76 -1.92", "Si -2.56 2.76 1.91"]}, "in_the_perfect_crystal": {"nearest_atoms": "4 Si at 2.25 Å", "ang_off_its_site": 0.0, "host_atoms_that_moved_over_0.3_bonds": 0, "Lowdin_charge_e": 0.61, "moment_added_to_the_cell_muB": 3.0, "guest's_Hirshfeld_moment_muB": 1.0, "charge_correction_eV": 0.07, "atoms": ["Ni 0.00 0.00 0.00", "Si 0.00 2.25 0.00", "Si 1.06 -0.75 -1.84", "Si 1.06 -0.75 1.84", "Si -2.12 -0.75 0.00", "Si -1.10 3.12 -1.90", "Si 3.30 -0.01 -1.92", "Si -3.31 -0.01 -1.90", "Si 3.30 -0.01 1.92", "Si -1.10 3.13 1.90", "Si -3.31 -0.01 1.90", "Si 2.19 3.13 0.00", "Si 1.11 -3.11 -1.92", "Si 1.11 -3.11 1.92", "Si 0.01 -0.01 3.82", "Si -2.22 -3.11 0.00", "Si 0.01 -0.01 -3.82"]}}, "notes_on_the_results": {"doubts": ["So whatever happens over about 5 Å from a core may owe more to the cell than to a lone dislocation."]}, "run_times": ["r²SCAN relaxation of the host alone in the dipole's cell, with a search for lower electronic states, in our DFT code (560 atoms): 302 s on 32 vCPUs (AMD EPYC).", "a search of a defect's sites and shapes, with the learned potential PET-OMat, 2 runs (560 to 576 atoms): 108 to 204 s each on 16 vCPUs (AMD EPYC).", "r²SCAN relaxation of the defect in the dipole's cell, with a search for lower electronic states, in our DFT code, 18 runs (560 atoms): 48 to 88 s each on one H100.", "relaxations with a learned potential, and not DFT, 9 runs (560 to 576 atoms): 5 to 10 s each on one shared H100.", "HSE06 single point of the defect in the dipole's cell, with a search for lower electronic states, in our DFT code, 3 runs (560 atoms): 84 to 110 s each on one H100.", "HSE06 single point of the host alone in the dipole's cell, with a search for lower electronic states, in our DFT code (560 atoms): 49 s on one H100.", "r²SCAN relaxation of carriers that the clean core traps, in the dipole's cell, with a search for lower electronic states, in our DFT code, 2 runs (560 atoms): 529 to 591 s each on 32 vCPUs (AMD EPYC).", "dielectric-dependent r²SCAN hybrid single point of the defect in the dipole's cell, with a search for lower electronic states, in our DFT code (560 atoms): 80 s on one H100.", "dielectric-dependent r²SCAN hybrid single point of the host alone in the dipole's cell, with a search for lower electronic states, in our DFT code (560 atoms): 56 s on one H200.", "r²SCAN relaxation of the host alone in the perfect supercell, with a search for lower electronic states, in our DFT code (576 atoms): 321 s on 32 vCPUs (AMD EPYC).", "r²SCAN relaxation of the defect in the perfect supercell, with a search for lower electronic states, in our DFT code, 11 runs (576 atoms): 51 to 112 s each on one H100.", "HSE06 single point of the defect in the perfect supercell, with a search for lower electronic states, in our DFT code, 5 runs (576 atoms): 77 to 140 s each on one H100.", "HSE06 single point of the host alone in the perfect supercell, with a search for lower electronic states, in our DFT code (576 atoms): 47 s on one H100.", "dielectric-dependent r²SCAN hybrid single point of the defect in the perfect supercell, with a search for lower electronic states, in our DFT code (576 atoms): 77 s on one H100.", "dielectric-dependent r²SCAN hybrid single point of the host alone in the perfect supercell, with a search for lower electronic states, in our DFT code (576 atoms): 56 s on one H200."]}